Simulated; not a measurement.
{"fragment": "Ta(CH3)(NH)Cl", "formula": "TaCH4NCl", "face": "ε-TaN(10-11)", "about": "Part of a network of reactions for the thermal atomic layer deposition of TaN on itself. The slab was cut from the crystal at rev-vdW-DF2's lattice (a = 5.210, c = 2.913 Å), and is 9.2 Å thick, with its lowest 58% of atoms held and N outermost. In rev-vdW-DF2 it had the lowest surface energy of 12 endings with the film's own formula, of 4 low-index faces that aren't polar, each in its smallest cell. In rev-vdW-DF2's tests of this slab with Cl, CO and an adatom, a finer k-mesh than the energies' moved an energy of adsorption by up to 0.02 eV (0.7%), a wider cell (where the site was the same) by 0.006 eV (0.3%), and more held layers by 0.03 eV (1.1%), where the percentages are of those energies' mean size. Vibrations are taken on a rigid slab, so by the reduced mass the stretch of a bond to one of its N, other than H's, can be a quarter or more too low. The film is taken to be this form of the crystal, though it may grow in another, or be amorphous.", "method": "Plane-wave PAW DFT. rev-vdW-DF2 made the structures and vibrations, from starts that learned potentials proposed, and r²SCAN+rVV10, optB88-vdW and RPBE are single points on those structures. optB88-vdW is close kin to rev-vdW-DF2, so their agreement shows little, and RPBE has no dispersion, so it binds large fragments too weakly. A star marks what is adsorbed. Each fragment is alone in its cell on a clean face, where a film that grows is crowded and rough. Energies are electronic, with no zero-point energy unless they say so. The slab is Ta48N48, with its lowest 56 atoms held, in a cell of 1.12 nm² by 25 Å, with a dipole correction. Its k-mesh is 2×2 shifted for structures and 3×3 shifted for energies, which are extrapolated from a Gaussian smearing of 0.2 eV. Each energy had a search for lower electronic states. rev-vdW-DF2's also tested for a magnet, and the other methods have spin only where it found one. Free molecules and solids were relaxed in rev-vdW-DF2 too, in cells and meshes of their own, and each method has one cutoff for them and the slab. Atoms count as bonded within 1.22 times the sum of their covalent radii plus 0.1 Å, and hollows of different stacking aren't told apart. Wavenumbers are with the slab held still, so by the reduced mass the stretch of a bond to one of its atoms is too low, by up to about half where that atom is much the lighter.", "search": "The learned potential PET-MAD relaxed 112 starts, which were made by docking it at random sites. It then tried 64 changes to the lowest. Another learned potential relaxed 144 more starts. DFT relaxed 5 of the proposed structures.", "known_errors": ["Against 9 binding energies of H, O and small molecules on Ru, Rh and Ir, derived from measurements, the mean absolute error was 0.33 eV (29% of the mean size) in rev-vdW-DF2, 0.49 (43%) in r²SCAN+rVV10, 0.33 (29%) in optB88-vdW and 0.29 (25%) in RPBE. In rev-vdW-DF2, all of them were too strong. RPBE's error is mostly that of NH₃ and two alkanes, which it binds too weakly or not at all. In rev-vdW-DF2, 7 differences between them of over 0.2 eV (0.61 on average) were 25% off, and 100% had the right sign. So rev-vdW-DF2 missed our pass mark (0.2 eV and 25%, with differences under 50% off and 85% right in sign). Trends between faces are barely tested. No measured case had a halogen, a precursor or a large ligand, or was on Mo or a compound.", "In all 26 whole reactions that were checked against tabulated enthalpies (of metal halides, carbonyls and RuO₄), all four methods put the way from the gaseous precursor to the film too far uphill, by a mean 1.6 to 1.9 eV a molecule (47% to 57% of the mean size). Their spread doesn't show this error, and how it's shared among the steps is unknown.", "A random 75 early fragments were searched again, about three times as hard and from another seed. In rev-vdW-DF2 that found a state over 0.1 eV lower (3% of a mean formation energy) in 6 of them, by at most 0.8 eV. The larger ones among them had had about 50 to 65 starts on PET-MAD, where later ones have 112."], "first_starts_that_became_something_else_on_PET-MAD": {"Ta(CH3)(NH)* + Cl*": 3, "Ta(NH)Cl* + CH3*": 1}, "formation_energy_eV": {"reaction": "Ta(solid) + CH4(g) + HCl(g) + NH3(g) → Ta(CH3)(NH)Cl* + 2 H2(g)", "rev-vdW-DF2": -3.85, "r²SCAN+rVV10": -4.17, "optB88-vdW": -4.09, "RPBE": -2.67, "range": "1.50 eV, 41% of their mean size (0.32 eV without RPBE)", "signs": "agree"}, "in_rev-vdW-DF2": {"bonded": "Ta to 1 N and 4 Ta; C to 1 Ta; H to 1 Ta; N to 2 Ta", "bonds_to_the_slab_Å": {"Ta1–N(s)": [2.1], "Ta1–Ta(s)": [2.77, 2.97, 3.34, 3.36], "C2–Ta(s)": [2.45], "H4–Ta(s)": [2.12], "N7–Ta(s)": [2.17, 2.36]}, "own_bonds_Å": {"Ta1–C2": 2.21, "C2–H3": 1.1, "C2–H4": 1.16, "C2–H5": 1.11, "Ta1–Cl6": 2.32, "Ta1–N7": 2.03, "N7–H8": 1.03}, "bader_charge_e": -0.52, "bader_charges_e": {"Ta1": 1.72, "C2": -0.58, "H3": 0.04, "H4": -0.05, "H5": 0.03, "Cl6": -0.6, "N7": -1.45, "H8": 0.37}, "work_function_eV": {"clean": 4.28, "with_it": 4.02}, "d_band_centre_of_the_bonded_atoms_when_clean_eV": 0.9, "largest_move_of_a_slab_atom_Å": 0.18, "wavenumbers_cm-1": "50 59 88 119 160 169 267 300 319 353 451 465 540 565 681 711 800 1276 1285 1415 2348 2898 2980 3294", "poses_and_their_eV_above_it_on_the_structures_mesh": [["Ta to 1 N and 4 Ta; C to 1 Ta; H to 1 Ta; N to 2 Ta", 0.0], ["Ta to 1 N and 4 Ta; Cl to 1 Ta; N to 2 Ta", 0.24], ["Ta to 2 N and 4 Ta; C to 1 Ta; H to 1 Ta; N to 2 Ta", 0.4], ["Ta to 2 N and 4 Ta; Cl to 1 Ta; N to 2 Ta", 0.6]], "structure_Å": "Ta1 0.00 0.00 1.31; C2 -1.14 -1.82 1.83; H3 -2.14 -1.49 2.17; H4 -1.40 -2.84 1.35; H5 -0.55 -2.15 2.70; Cl6 1.60 0.83 2.77; N7 -1.42 1.40 0.92; H8 -2.07 1.74 1.65; Ta(s) 0.82 0.28 -1.31; Ta(s) -2.62 0.29 -0.78; Ta(s) -0.53 -2.29 -0.50; Ta(s) -0.49 2.77 -0.48; N(s) 1.20 -1.26 0.13"}, "doubts": ["Some of these results are doubtful; see the notes after them."], "notes_on_the_results": {"doubts": ["In DFT 1 of its 5 starts didn't stay whole, and the lowest of those became Ta(CH3)(NH)* + Cl*, so this minimum may be a high and short-lived one, whose energy is no guide to how strongly the face binds it."]}, "run_times": ["a search for a fragment's poses with the learned potential PET-MAD (104 atoms): 778 s on 16 vCPUs (Intel Xeon).", "relaxations with a learned potential, and not DFT (104 atoms): 32 s on one shared H100.", "rev-vdW-DF2 relaxation of a slab, 6 runs (96 to 104 atoms): 72 to 535 s each on 16 vCPUs (AMD EPYC, Intel Xeon).", "rev-vdW-DF2 single point on a slab, with a search for lower electronic states, 3 runs (96 to 104 atoms): 51 to 1,028 s each on 16 vCPUs (AMD EPYC, Intel Xeon).", "r²SCAN+rVV10 single point on a slab, with a search for lower electronic states, 2 runs (96 to 104 atoms): 243 to 514 s each on 16 vCPUs (AMD EPYC, Intel Xeon).", "optB88-vdW single point on a slab, with a search for lower electronic states, 2 runs (96 to 104 atoms): 78 to 155 s each on 16 vCPUs (AMD EPYC, Intel Xeon).", "RPBE single point on a slab, with a search for lower electronic states, 2 runs (96 to 104 atoms): 102 to 153 s each on 16 vCPUs (AMD EPYC, Intel Xeon).", "rev-vdW-DF2 force constants of an adsorbate by finite differences in the DFT code, 2 runs (104 atoms): 538 to 617 s each on 16 vCPUs (AMD EPYC)."]}